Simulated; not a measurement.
{"formula": "DyRh3B2", "space_group": "P6/mmm", "property": "surface energy and work function", "of": {"face": "(0 0 0 1)", "termination": "half a plane of DyB2, with 3 Rh at 1.56 Å beneath it as cut"}, "method": {"name": "r²SCAN on a slab", "program": "our DFT code", "known_error": "In our r²SCAN tests, work functions were 0.2 eV too low on average and up to 0.7 (37 faces of 16 crystals), and five elements' mean surface energies within 21% of measurement; compounds' are untested."}, "notes": ["The surface stress is rough: in our test on one face of a metal, it went from 0.8 to 1.9 N/m with the mesh and the thickness.", "The cut leaves half of one plane on each side, and a face that ends in a whole plane can have very different values.", "The slab is bare and stoichiometric. A learned potential (PET-OMat) chose its cut and starting positions, from which r²SCAN relaxed it. A reconstruction may have been missed, and no other thickness was tried.", "The remaining notes are on the crystal's structure and ground state.", "Dy is calculated as trivalent, with its 4f electrons held in the core, so their moment and levels are left out. Its PAW file is pslibrary's, regenerated with an added f projector that was set by agreement with VASP."], "structure": {"cell": {"a": 5.385, "c": 3.112}, "sites": [["Dy", "1a", 0, 0, 0], ["Rh", "3g", 0.5, 0, 0.5], ["B", "2c", "1/3", "2/3", 0]], "relaxed_in": "r²SCAN", "starting_structure": "a calculated one from the Materials Project", "slab": {"atoms": 60, "thickness_A": 15.6, "surface_cell": {"a": 5.39, "b": 9.33, "gamma": 90.0}}}, "values": {"surface_energy_J_per_m2": 2.3, "work_function_eV": 3.24, "tensile_surface_stress_averaged_over_directions_N_per_m": -2.2, "outer_atoms_move_out_from_slab_middle_A": {"Dy": -0.06, "B": -0.36}}, "ground_state": {"method": "r²SCAN", "program": "our DFT code", "energy_above_hull_meV_per_atom": 0, "magnetic_order_without_4f_moments": "none"}, "notes_on_the_results": {"notes": ["The cut breaks 23.9 Dy–Rh (3.11 Å), 23.9 Rh–B (2.20 Å), 11.9 Rh–Rh (3.11 Å), 8.0 Dy–B (3.11 Å) and 4.0 Dy–Dy (3.11 Å) bonds per nm², for the two new faces together.", "Another cut of this face gives 2.21 J/m², as the mean of its two sides.", "Another cut of this face gives 2.23 J/m², as the mean of its two sides."]}, "run_times": {"this_property": ["The learned potential PET-OMat, first guess at the structure, which DFT may not use (6 atoms): 9 s on 4 vCPUs (AMD EPYC).", "The learned potential PET-OMat, screening and relaxations of candidate slabs, 3 runs (at most 112 atoms): from 33 s (1 face) to 2.9 min (11 faces) on 16 vCPUs (Intel Xeon), summing to 4.6 min.", "Our DFT code, r²SCAN relaxation in a fixed cell, 6 runs (cell with vacuum): from 22 s (18 atoms, 84 k-points, 4 steps) to 1.9 min (72 atoms, 20 k-points, 7 steps) on 16 vCPUs (AMD EPYC), summing to 7.6 min.", "Our DFT code, r²SCAN single point, 8 runs: from 21 s (12 atoms, 1,386 k-points) to 2.5 min (60 atoms, 66 k-points, cell with vacuum) on 16 vCPUs (AMD EPYC), summing to 10 min.", "Our DFT code, r²SCAN single point, 2 runs (6 atoms): 46 s (2,592 k-points) and 49 s (2,772 k-points) on 4 vCPUs (AMD EPYC).", "Together these used 6.1 vCPU-hours.", "These runs were for 6 cuts of its faces together."]}}